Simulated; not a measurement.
{"formula": "Tl3VS4", "space_group": "I-43m", "property": "electronic permittivity and Born charges", "method": {"name": "HSE06 perturbation theory, with the ions held, on the structure from r²SCAN+rVV10", "program": "dft", "known_error": "In our tests of HSE06 on 19 crystals without moments, the electronic permittivity was typically 2% from the measured one, and at worst 35% too low."}, "notes": ["The indices and the reflectance, at normal incidence, hold well below the gap and above the vibrations, and the polarisability is by Clausius and Mossotti's relation.", "Tensors have x along a and y in the plane of a and b, and a Born tensor is that of the atom at its site's listed position, with a row for each direction of the field.", "The structure's stability wasn't tested in HSE06.", "The values leave out spin–orbit coupling.", "The remaining notes are on the crystal's structure and ground state.", "The gap in r²SCAN+rVV10 is typically 20 to 30% too narrow, by our tests."], "values": {"electronic_permittivity": 7.13, "refractive_index": 2.67, "principal_refractive_indices": [2.67, 2.67, 2.67], "birefringence": 0.0, "reflectance_below_the_gap": 0.207, "electronic_polarisability_Å3_per_formula_unit": 33.8, "electronic_permittivity_tensor": [[7.13, 0, 0], [0, 7.13, 0], [0, 0, 7.13]], "born_charges_e": [{"site": "Tl", "mean": 2.18, "tensor": [[3.88, 0, 0], [0, 1.33, 0], [0, 0, 1.33]]}, {"site": "V", "mean": 1.71}, {"site": "S", "mean": -2.06, "tensor": [[-2.06, -0.73, -0.73], [-0.73, -2.06, -0.73], [-0.73, -0.73, -2.06]]}]}, "structure": {"cell": {"a": 7.503}, "sites": [["Tl", "6b", 0, 0.5, 0.5], ["V", "2a", 0, 0, 0], ["S", "8c", 0.1657, 0.1657, 0.1657]], "relaxed_in": "r²SCAN+rVV10", "starting_structure": "a measured one from the Crystallography Open Database"}, "ground_state": {"method": "r²SCAN+rVV10", "program": "dft", "energy_above_hull_meV_per_atom": 0, "magnetic_order": "none"}, "run_times": {"this_property": ["HSE06 single point (8 atoms, 3×3×3 k-mesh): 9 s on 16 vCPUs (AMD EPYC).", "HSE06 DFPT permittivity and Born charges with their ground state (8 atoms, 3×3×3 k-mesh, 4×4×4 k-mesh for the field's response in a reduced basis, 8×8×8 k-mesh for the sum of the electric susceptibility, 2×2×2 k-mesh for the exact exchange in that response): 6.8 min on 16 vCPUs (AMD EPYC).", "Together these used 1.8 vCPU-hours."]}}